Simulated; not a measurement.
{"formula": "CsAuSe2", "space_group": "P4/mbm", "property": "band gap", "method": {"name": "HSE06, without phonons or spin–orbit coupling, but for the values that name the coupling", "program": "dft", "known_error": "In our tests on 150 semiconductors to which it gave 1 to 4 eV, HSE06 missed the measured gap by 0.3 eV on average, and was up to about 1 eV too narrow in ionic ones."}, "notes": ["HSE06's band edges were sought on its k-mesh, at points where the ground state's bands lie at or near their edges, and where its own levels pointed to a narrower gap. So a place that symmetry doesn't fix is usually taken from those bands, and is only rough.", "The change that spin–orbit coupling makes to the gap is from HSE06 made self-consistent with it.", "Coordinates of k are in the reciprocal axes of the conventional cell."], "caution": "The crystal's structure or ground state is in some doubt; see the notes after the results.", "values": {"band_gap_eV": 1.7, "gap_type": "indirect", "valence_top_at": "M", "conduction_bottom_at": "near k = (0.5, 0.5, 0.23)", "least_direct_gap_eV": 2.1, "least_direct_gap_at": "near k = (0.5, 0.5, 0.2)", "band_gap_with_spin_orbit_eV": 1.71, "least_direct_gap_with_spin_orbit_eV": 2.07}, "structure": {"cell": {"a": 8.215, "c": 3.744}, "sites": [["Cs", "2a", 0, 0, 0], ["Au", "2d", 0, 0.5, 0], ["Se", "4h", 0.1414, 0.6414, 0.5]], "relaxed_in": "r²SCAN+rVV10", "starting_structure": "a calculated one, made by putting other elements into a structure from the Materials Project or the Crystallography Open Database and relaxing it with the learned potential PET-OMat"}, "ground_state": {"method": "r²SCAN+rVV10", "program": "dft", "energy_above_hull_meV_per_atom": 0, "band_gap_eV": 1.03, "band_gap_with_spin_orbit_eV": 1.03, "magnetic_order": "none"}, "notes_on_the_results": {"notes": ["The remaining notes are on the crystal's structure and ground state.", "Learned potentials relaxed some other structures of this formula and put them higher, and DFT didn't calculate them, so one may still be lower."]}, "run_times": {"this_property": ["HSE06 single point with band energies, 2 runs (8 atoms): 12 s (12 k-points, bands at 2 k-points) and 21 s (64 k-points, bands at 3 k-points) on 16 vCPUs (AMD EPYC).", "HSE06+SOC single point with band energies (8 atoms, 12 k-points, bands at 2 k-points): 24 s on 16 vCPUs (AMD EPYC).", "Together these used 15 vCPU-minutes."]}}